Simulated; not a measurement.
{"formula": "LiPtF6", "space_group": "R-3", "property": "magnetic moments under pressure", "method": {"name": "r²SCAN, from cells of slightly less and more volume with the shape and atoms relaxed, at 0 K", "program": "dft", "known_error": "In our tests of r²SCAN on three strongly magnetic metals, the net moment's fall with pressure was within 12% of the measured one in two of them, but three times too small in YFe₂, and in 29 crystals whose d ln m/d ln V was 1 or more, another meta-GGA found no magnetic order in half, and typically differed by a factor of two in the rest."}, "notes": ["The remaining notes are on the crystal's structure and ground state.", "The ground state's two gaps alone don't show whether spin–orbit coupling has inverted the bands.", "Without a U, r²SCAN can turn an insulating oxide or halide with moments into a metal.", "The magnetic orders were compared without spin–orbit coupling, which is strong on Pt, and can change which is lowest.", "r²SCAN can give a metal moments that are too large, or that the real one lacks, and can choose the wrong order."], "caution": "Some of these results are doubtful; see the notes after them.", "values": {"log_moment_slope_with_log_volume": 0.02, "hydrostatic_bulk_modulus_GPa": 23.0}, "structure": {"cell": {"a": 4.962, "c": 13.533}, "sites": [["Li", "3a", 0, 0, 0], ["Pt", "3b", 0, 0, 0.5], ["F", "18f", 0.0128, 0.3665, 0.2483]], "relaxed_in": "r²SCAN", "starting_structure": "a calculated one from the Materials Project"}, "ground_state": {"method": "r²SCAN", "program": "dft", "energy_above_hull_meV_per_atom": 0, "magnetic_order": "ferromagnetic"}, "notes_on_the_results": {"notes": ["With 2% less and more volume (steps of 0.02 in ln V), and the shape and atoms relaxed, in the same magnetic order, the pressure changes by +0.49 and −0.43 GPa, which is a bulk modulus of 23.0 GPa. Each 1% of volume changes a by 0.44% and c by 0.12%.", "The integral of the spin density's size, which is 0.13 μB per atom, changes by −0.04% when squeezed and by +0.04% when stretched, so d ln m/d ln V is 0.02. The net moment doesn't change.", "Spin–orbit coupling may invert the bands, and these values, which leave it out, could then be far off.", "The remaining notes are on the crystal's structure and ground state.", "The Pt ions lie on a symmetry axis and, by a rough count from the net moment, may have their d level partly filled. Uniform strains that split it led to no clearly lower state, but no run started from a Jahn–Teller distortion that alternates from ion to ion. So r²SCAN could have missed a gap that needs such a distortion, or an order of the orbitals or charges.", "Spin–orbit coupling takes the ground state's largest spin moment from 0.37 to 0.21 μB."]}, "run_times": {"this_property": ["r²SCAN relaxation in a fixed cell, 7 runs (8 atoms, 10×10×10 k-mesh, spin-polarised): from 12 s (1 step) to 27 s (4 steps) on 16 vCPUs (AMD EPYC), summing to 2.2 min."]}}